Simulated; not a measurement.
{"formula": "Ti2NH", "space_group": "P3m1", "property": "plasma frequency and Fermi velocity", "method": {"name": "r²SCAN", "program": "The DFT code and BoltzTraP2 26.3.1", "known_error": "In our tests on 28 metals, its plasma frequencies missed the measured ones by 13% in the median and were mostly too high, most of all in the magnets Fe and FeSn, at 1.7 and 2.6 times the measured."}, "notes": ["BoltzTraP2 interpolated the bands from 1585 irreducible k-points. The sums over the Fermi surface are at 300 K, without spin–orbit coupling. The plasma frequency is Drude's, unscreened. All electrons are taken to have one mean free path λ, which isn't calculated. Correlations that make electrons heavier are left out."], "values": {"plasma_frequency_eV": 3.52, "rms_fermi_velocity_1e5_m_per_s": 4.29, "resistivity_times_mean_free_path_1e-16_ohm_m2": 18.6, "lowest_plasma_frequency_eV": 3.39, "highest_plasma_frequency_eV": 3.75, "resistivity_times_mean_free_path_along_best_axis_1e-16_ohm_m2": 16.8, "resistivity_times_mean_free_path_along_worst_axis_1e-16_ohm_m2": 19.6}, "structure": {"cell": {"a": 3.007, "c": 4.914}, "sites": [["Ti", "1a", 0, 0, 0], ["Ti", "1b", "1/3", "2/3", 0.4751], ["N", "1c", "2/3", "1/3", 0.2348], ["H", "1a", 0, 0, 0.6299]], "relaxed_in": "r²SCAN", "starting_structure": "a calculated one, made by putting other elements into a structure from the Materials Project or the Crystallography Open Database and relaxing it with the learned potential PET-OMat"}, "ground_state": {"method": "r²SCAN", "program": "dft", "energy_above_hull_meV_per_atom": 0, "magnetic_order": "none"}, "notes_on_the_results": {"notes": ["The plasma frequency is 3.39 eV in the ab plane and 3.75 along c, with a root mean square of 3.52. On their own k-mesh, these sums have 0.25 states per eV and atom at the Fermi level.", "The resistivity times λ is 19.6 × 10⁻¹⁶ Ω m² in the ab plane and 16.8 along c, with a harmonic mean of 18.6."]}, "run_times": {"this_property": ["r²SCAN single point with band energies, 4 runs (4 atoms, 1,352 k-points): from 5 s (bands at 238 k-points) to 14 s (bands at 320 k-points) on 4 vCPUs, summing to 30 s.", "r²SCAN single point with band energies (4 atoms, 1,352 k-points, bands at 1,585 k-points): 8 s on 16 vCPUs (Intel Xeon).", "BoltzTraP2, band interpolation and Boltzmann transport, 3 runs (4 atoms, 3 bands): from 6 s (238 irreducible k-points) to 15 s (1,585 irreducible k-points) on 4 vCPUs (AMD EPYC), summing to 27 s.", "Together these used 5.9 vCPU-minutes."]}}